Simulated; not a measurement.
{"formula": "MgTi2O5", "space_group": "Cmcm", "property": "relaxed structure and ground state", "method": {"name": "r²SCAN0", "program": "dft", "in_general": "The crystal is relaxed with density functional theory in a plane-wave PAW code, using r²SCAN0, a hybrid of r²SCAN with a quarter of exact exchange, with spin. DFT starts from a learned potential's guess (PET-MAD or PET-OMat) where that lies near the starting structure, and from the starting structure too where the guess goes far. A few collinear magnetic orders are tried wherever a moment survives, and the relaxation keeps the starting symmetry unless such an order lowers it. All this is at 0 K, for perfectly ordered crystals, without zero-point energy, spin–orbit coupling, a Hubbard U or long-range dispersion forces. Here r²SCAN relaxes each crystal first and searches its magnetic orders. r²SCAN0 then relaxes it again on a coarser k-mesh, and its energy is corrected to the usual mesh by the change that r²SCAN shows between the two. In HSE06, where we tested it, that leaves an error of about 2 meV per atom in an insulator, and up to 20 in a metal. Where both functionals give a crystal no moments and a gap of over 0.15 eV, and r²SCAN shows that the coarser mesh displaces its structure, that is corrected in the same way.", "caveats": ["Real samples have Mg and Ti partly exchanged. This is the fully ordered structure."]}, "values": {"volume_Å3_per_atom": 11.12, "density_g_per_cm3": 3.73, "band_gap_eV": 5.65, "least_direct_gap_eV": 5.7, "magnetic_order": "none"}, "structure": {"cell": {"a": 3.704, "b": 9.659, "c": 9.948}, "sites": [["Mg", "4c", 0, 0.1953, 0.25], ["Ti", "8f", 0, 0.1329, 0.5671], ["O", "4c", 0, 0.7837, 0.25], ["O", "8f", 0, 0.0462, 0.1124], ["O", "8f", 0, 0.3134, 0.062]], "relaxed_in": "r²SCAN0", "starting_structure": "a calculated one from the Materials Project", "before_relaxation": {"space_group": "Cmcm", "cell": {"a": 3.741, "b": 9.735, "c": 10.001}, "sites": [["Mg", "4c", 0, 0.1964, 0.25], ["Ti", "8f", 0, 0.1333, 0.5667], ["O", "4c", 0, 0.7832, 0.25], ["O", "8f", 0, 0.0469, 0.1132], ["O", "8f", 0, 0.3134, 0.0621]]}}, "notes_on_the_results": {"notes": ["Relaxed MgTi₂O₅: space group Cmcm, 16 atoms in the primitive cell, 11.12 Å³ per atom, 3.73 g/cm³", "Neighbours: Mg has 6 O (2 at 1.99, 2 at 2.04 and 2 at 2.19 Å). Ti has 6 O at 1.79 to 2.16 Å [TiO₆ octahedron, uneven bonds, angles 77 to 106°]. O1 has 2 Ti at 1.99 Å and 2 Mg at 2.04 Å. O2 has 2 Ti at 1.79 and 1.97 Å and 1 Mg at 1.99 Å. O3 has 3 Ti (2 at 1.92 and 1 at 2.16 Å, the nearest two 149° apart) and 1 Mg at 2.19 Å. The shortest Ti–Ti distance is 2.89 Å, Mg–Ti 3.08 Å and Mg–Mg 3.70 Å.", "Formation energy: −3.353 eV per atom, from hcp Mg (space group P6_3/mmc), ω-Ti (space group P6/mmm; r²SCAN0 puts this form 25 meV per atom lower than hcp Ti) and O₂ molecules.", "Magnetism: no moments.", "r²SCAN had relaxed the crystal to 11.35 Å³ per atom.", "Band gap (r²SCAN0): 5.65 eV, indirect, from Γ to the zone-boundary point k = (0, 1, 0). The least direct gap is 5.70 eV, at Γ. On this structure r²SCAN's gap is 3.34 eV, and its least direct gap is 3.38 eV. Here k is in the reciprocal axes of the conventional cell."]}, "run_times": {"this_calculation": ["r²SCAN single point, 4 runs (16 atoms): from 5 s (24 k-points) to 36 s (240 k-points) on 4 vCPUs (Intel Xeon), summing to 95 s.", "r²SCAN relaxation (16 atoms, 48 k-points, 5 steps): 55 s on 4 vCPUs (Intel Xeon).", "r²SCAN0 relaxation (16 atoms, 24 k-points, 5 steps): 4.3 min on 16 vCPUs (Intel Xeon).", "r²SCAN single point with band energies (16 atoms, 48 k-points, bands at 84 k-points): 13 s on 16 vCPUs (Intel Xeon).", "r²SCAN single point with band energies (16 atoms, 48 k-points, bands at 8 k-points): 15 s on 4 vCPUs (Intel Xeon).", "r²SCAN0 single point with band energies (16 atoms, 30 k-points, bands at 3 k-points): 67 s on 16 vCPUs (Intel Xeon).", "Together these used 1.7 vCPU-hours."]}}